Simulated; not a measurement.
{"property": "capture of carriers at a defect's level", "host": "monoclinic HfO₂", "formula": "HfO2", "space_group": "P2_1/c", "defect": "Ru on a site of Hf", "symbol": "Ru_Hf", "level": "(-2/-3)", "series": ["Capture at the levels of Ru_Hf in monoclinic HfO₂", "Capture at the (-2/-3) level of Ru_Hf in monoclinic HfO₂, alone and with a neighbouring defect", "Capture at the (-2/-3) level of defects on a site of Hf in monoclinic HfO₂", "Capture at the (-2/-3) level of Ru on a cation's site, in several hosts"], "method": "Every value is calculated by DFT, and not measured, in our plane-wave PAW DFT code. Each is under its method's name: the screened hybrid HSE06; DD-r²SCAN, which is r²SCAN with a share of 1/ε∞ = 0.22 of unscreened exact exchange; the middle-range hybrid HISS; or plain r²SCAN, whose gap is too narrow. The cell has 144 sites, on r²SCAN's lattice, with one mean-value k-point and smooth cutoffs centred on 510 eV (HSE06 and HISS) and 540 eV (DD-r²SCAN and r²SCAN). Each charge's start came from a search of many sites, shapes and spins in r²SCAN and HSE06. HSE06 relaxed those starts. To find two states that a downhill path joins, one charge's structure is then given the other charge and relaxed. Each method relaxed both states at those spins, and followed each along the line through the minima, with closed shells kept unpolarised. Lower electronic states were searched for at both minima's structures, and not at the other points. The points take a looser SCF tolerance than the default, which moved a test's energy by under 0.2 meV. Where the carrier leaves its orbital on the defect, the difference of the two curves is extended as a straight line. Levels have Kumagai and Oba's correction (Phys. Rev. B 89, 195205), and count from that method's own band edges. The ions beyond the cell are added, as a second vibration that a point charge displaces, to the relaxation energies, Huang–Rhys factors, light, barriers and cross-sections. Cross-sections follow Alkauskas, Yan and Van de Walle (Phys. Rev. B 90, 075202), on each method's anharmonic curves. All take HSE06's electron–phonon coupling with the bands within 26 meV of the edge, uncorrected for the cell's charge, and a point charge's Sommerfeld factor at HSE06's harmonic mean mass. That analysis is by our own code. There is no spin–orbit coupling, dispersion term, vibrational entropy or narrowing of the gap by vibrations.", "lab_check": {"result": "This kind missed most of the marks that were set before it was compared with measurements. Only its levels passed. The figures are HSE06's, mostly for Si, Ge and GaN, and no gate oxide or silicon nitride was checked.", "levels": "Passed in HSE06 and DD-r²SCAN, and missed in the other two. 55 of 57 were found, and missed by 0.13 eV on average (10% of the gap), and by up to 0.67. DD-r²SCAN's missed by 0.13, HISS's by 0.18 and r²SCAN's by 0.28. Differences within a host missed by 0.14 eV, which is 90% of their mean size, though those over 0.2 eV had the right sign in 93% of pairs. The only three in oxides (Ga₂O₃ and ZnO) were all about 0.4 eV too shallow (34 to 71% of their depth). HSE06's gaps of GaN and AlN are 8% too narrow, and the other hybrids' 5 to 16% too wide. Oxides' gaps may be further off.", "relaxation_energies": "Missed. 20 were too large by 0.17 eV on average (53% of the measured mean), as an offset and not a factor, and the other hybrids' were larger still. In GaN about 0.07 eV of that comes from how the measured ones are defined. Changes within a host were good to 28%, and those over 0.1 eV had the right sign in 96% of pairs. Ten phonon energies were 37% too low, largely as they leave out the ions beyond the cell.", "light": "Missed. All 16 energies were too low, by 0.45 eV on average (17%; DD-r²SCAN's missed by 12% and HISS's by 11%) and by up to 1.3 in ZnO, though changes over 0.2 eV within a host all had the right sign. Ten widths in GaN were within 11% on average, but their order was unreliable.", "cross_sections": "Missed badly. 30 of 44 got a value. The 16 that release under three times their relaxation energy were off by a median factor of 10, and by up to 10⁵. The other 14 were off by a median factor of about 6,000, and by up to 10¹⁰ or more, nearly all too low, as were all 7 at attractive centres.", "barriers": "Missed. The cross-sections' own had a value for only 11, which missed by 0.02 eV on average, or as much as their size. Of the 16 classical barriers on the curves, 8 were under 0.1 eV, and the rest were 0.12 to 2.3 eV. So a high barrier or a small cross-section here doesn't show that the real capture is slow."}, "known_error": "A random sample, of 69 levels of 25 defects, was repeated in HSE06 in a cell about twice as large, at one k-point. In gaps over 2 eV the levels moved by 0.3% of the gap on average, the relaxation energies by 1.5% of their mean and the barriers by 5% of theirs. In narrower gaps those were 1.3%, 7% and 27%, the last mostly in a few cases. Cross-sections typically moved under twofold, but at worst by over 10⁵ (in Ge). By the later, fuller set of those repeats, about one in nine distances between the minima, and one in seven Huang–Rhys factors, moved by 10% or more. Searching 26 crossings in all coordinates changed their barriers by about 20% of their mean, and lowered 5 by over 0.1 eV. In a small cell, VASP's HSE06 repeated 172 sums of the two relaxation energies to 0.3% of their mean in the wider gaps, and to 0.5% in the narrower. In one more it ended in another electronic state, and was 55% higher. A barrier that rests on an extended curve is rough. Searching 47 defects again, with three times the random moves, found a state that was over 0.1 eV lower at 5 of their 154 stable charges (3%), all in oxides.", "definitions": "Q is the mass-weighted distance along the straight line from the higher charge's minimum (x = 0) to the lower's (x = 1). A charge's relaxation energy is its energy at the other's structure above its own minimum. Its phonon energy is from the cell's curvature along Q about that minimum, and its Huang–Rhys factor counts the phonons in its relaxation. A barrier on the curves is the least classical energy at which the two states meet, with the carrier at its band's edge. Tunnelling or a crossing off the line can make a real activation energy far lower, and a repulsive centre's field adds to it. Marcus's is (released − λ)²/4λ, for the mean relaxation energy λ, where the two are within twofold. A capture is inverted if it releases more than the final charge's relaxation energy. Light's energies are vertical ones, between the level and that band's edge. They're given where they lie in the gap and both charges keep the carrier on the defect, and don't show that it glows. A width is at half height, for a Gaussian. It takes one vibration along the line for all those in the cell, and so is narrower than they would give wherever soft and stiff ones both take part. A cross-section is for direct capture by many phonons alone, into one final structure, and is the coefficient over √(3kT/m), with the density-of-states mass. It leaves out capture through excited or hydrogen-like states, other vibrations, Auger capture and light, so a real one can be far larger. The carrier is taken to be in its band, though many oxides trap holes by themselves. A host's atom between the sites, with an empty site beside it, has sometimes just swung aside by about 1 Å, with its bonds whole. A small v is a vacancy.", "notes_with_values_in_HSE06_unless_they_name_another_method": ["In this host HSE06 traps a hole with no defect, about 0.11 eV from its band's edge. So a defect binds one only by as much as its level is deeper than that.", "Some of these results are doubtful; see the notes after them."], "band_gap_eV": {"HSE06": 5.72, "DD-r²SCAN": 6.58, "HISS": 6.58, "r²SCAN": 4.59}, "level_above_valence_band_eV": {"HSE06": 5.31, "DD-r²SCAN": 5.76, "HISS": 6.18, "r²SCAN": 4.41}, "distance_between_the_minima_u½Å": {"HSE06": 13.0, "DD-r²SCAN": 12.82, "HISS": 12.66, "r²SCAN": 12.96}, "longest_move_of_an_atom_Å": {"HSE06": 1.2, "DD-r²SCAN": 1.19, "HISS": 1.17, "r²SCAN": 1.2}, "part_of_each_relaxation_energy_from_ions_beyond_the_cell_eV": 0.28, "states": [{"charge": -2, "net_spin_μB": 0, "structure_in_HSE06": "One Ru lies 0.32 Å from a 7-fold site of Hf, with 6 O at 2.03 to 2.34 Å.", "relaxation_energy_eV": {"HSE06": 2.61, "DD-r²SCAN": 2.8, "HISS": 2.76, "r²SCAN": 2.63}, "phonon_energy_meV": {"HSE06": 27, "DD-r²SCAN": 27, "HISS": 28, "r²SCAN": 27}, "Huang_Rhys_factor": {"HSE06": 89.0, "DD-r²SCAN": 96.0, "HISS": 93.0, "r²SCAN": 91.0}}, {"charge": -3, "net_spin_μB": 1, "structure_in_HSE06": "One Ru lies 0.93 Å from a 7-fold site of Hf, with 4 O at 2.02 to 2.12 Å and 1 Hf at 2.67 Å.", "relaxation_is_a_rough_one_from_an_extended_curve_in": "HSE06, DD-r²SCAN, HISS and r²SCAN", "relaxation_energy_eV": {"HSE06": 2.16, "DD-r²SCAN": 2.01, "HISS": 2.05, "r²SCAN": 1.81}, "phonon_energy_meV": {"HSE06": 22, "DD-r²SCAN": 21, "HISS": 21, "r²SCAN": 21}, "Huang_Rhys_factor": {"HSE06": 91.0, "DD-r²SCAN": 84.0, "HISS": 86.0, "r²SCAN": 74.0}}], "electron_capture": {"reaction": "Ru_Hf(-2) + e⁻ → Ru_Hf(-3)", "centre": "repulsive", "energy_released_eV": {"HSE06": 0.41, "DD-r²SCAN": 0.82, "HISS": 0.4, "r²SCAN": 0.17}, "barrier_rests_on_an_extended_curve_in": "HSE06, DD-r²SCAN and r²SCAN", "Marcus's_barrier_eV": {"HSE06": 0.41, "DD-r²SCAN": 0.26, "HISS": 0.42, "r²SCAN": 0.47}, "absorbed_light_that_frees_the_carrier_eV": {"HSE06": 3.02, "DD-r²SCAN": 3.61, "HISS": 3.16, "r²SCAN": 2.8}, "no_cross_section": "No usable electron–phonon coupling was obtained."}, "hole_capture": {"reaction": "Ru_Hf(-3) + h⁺ → Ru_Hf(-2)", "centre": "attractive", "energy_released_eV": {"HSE06": 5.31, "DD-r²SCAN": 5.76, "HISS": 6.18, "r²SCAN": 4.41}, "barrier_rests_on_an_extended_curve_in": "DD-r²SCAN and r²SCAN", "barrier_on_the_curves_eV": {"HSE06": "not found, as too few points count", "HISS": "not found, as too few points count"}, "Marcus's_barrier_eV": {"HSE06": 0.9, "DD-r²SCAN": 1.18, "HISS": 1.48, "r²SCAN": 0.54}, "emitted_light_eV": {"HSE06": 2.7, "DD-r²SCAN": 2.97, "HISS": 3.41, "r²SCAN": 1.78}, "no_cross_section": "No usable electron–phonon coupling was obtained."}, "agreement_between_methods": {"the_level_lies": {"in the gap's upper half": "HSE06, DD-r²SCAN, HISS and r²SCAN"}, "the_lower_barrier_on_the_curves_is": {"the electron's": "DD-r²SCAN", "the hole's": "r²SCAN"}, "the_electron's_capture_is": {"not inverted": "HSE06, DD-r²SCAN, HISS and r²SCAN"}, "the_hole's_capture_is": {"inverted": "HSE06, DD-r²SCAN, HISS and r²SCAN"}, "range_of_λ_among_the_hybrids_as_percent_of_its_mean": 1}, "atoms_in_HSE06": {"orbital_that_takes_the_carrier": "By Löwdin's projections at x = 0.5 and one k-point, which can make like atoms differ, it has 78% on Ru1 (mostly d), and 1% on the half of the atoms that is furthest from the defect.", "bonds_and_near_distances_that_change_most_Å_from_-2_to_-3": ["O2–Ru1 2.044 → 3.123", "O3–Ru1 2.146 → 3.127", "Hf1–Ru1 3.618 → 2.672", "O5–Ru1 2.246 → 3.126", "O7–Ru1 2.862 → 2.093", "Ru1–O6 2.340 → 2.056"], "columns": "atom | place at x = 0, in Å from the defect's middle | move to x = 1, in Å | moments at x = 0 and 1, in μB | Bader charges likewise", "nearest_atoms": ["Ru1 | 0.00 0.00 0.00 | 0.17 0.08 -1.19 | 0.00 0.91 | 1.19 0.77", "O1 | 1.76 -1.02 -0.04 | -0.04 0.12 -0.10 | 0.00 0.01 | -1.27 -1.31", "O2 | 0.71 0.82 1.73 | -0.10 -0.09 0.10 | 0.00 0.01 | -1.27 -1.30", "O3 | -1.17 -1.53 0.94 | -0.14 -0.08 0.04 | 0.00 0.00 | -1.35 -1.35", "O4 | 1.05 1.59 -0.99 | 0.03 0.27 0.12 | 0.00 0.00 | -1.29 -1.28", "O5 | -1.73 1.24 0.72 | -0.12 0.10 0.12 | 0.00 0.01 | -1.37 -1.37", "O6 | -0.75 -1.35 -1.76 | -0.08 -0.26 -0.03 | 0.00 0.00 | -1.36 -1.35", "O7 | -1.39 1.31 -2.13 | -0.01 -0.08 0.16 | 0.00 0.00 | -1.37 -1.34", "Hf1 | 0.34 2.19 -2.86 | 0.05 0.02 0.06 | 0.00 -0.01 | 2.75 2.65"]}, "curves_in_HSE06": {"columns": "x | Q in u½Å | the cell's energy in eV above its own minimum, of Ru_Hf(-2) | of Ru_Hf(-3). Brackets mark a point that the curve leaves out, as one charge's electrons are changing their state there or before it, and a dash one that wasn't obtained.", "points": ["-0.37 | -4.85 | 2.575 | (3.471)", "-0.28 | -3.58 | 1.397 | (2.294)", "-0.18 | -2.40 | 0.613 | (1.510)", "0.00 | 0.00 | 0.000 | (0.900)", "0.10 | 1.30 | 0.142 | (1.044)", "0.20 | 2.60 | 0.492 | (1.388)", "0.30 | 3.90 | 0.912 | 1.485", "0.40 | 5.20 | 1.280 | 1.386", "0.50 | 6.50 | 1.548 | 1.154", "0.60 | 7.80 | 1.744 | 0.860", "0.70 | 9.10 | 1.871 | 0.572", "0.80 | 10.40 | 2.000 | 0.321", "0.90 | 11.70 | (2.155) | 0.096", "1.00 | 13.00 | (2.323) | 0.000", "1.12 | 14.62 | (2.815) | 0.175", "1.23 | 15.97 | (3.486) | 0.610", "1.34 | 17.46 | (4.483) | 1.396", "1.47 | 19.07 | (5.840) | 2.574"]}, "host_crystal": {"primitive_cell_Å": ["5.1136 0.0000 -0.0068", "0.0000 5.1816 0.0000", "-0.8647 0.0000 5.2237"], "supercell_matrix": [[-1, 2, -1], [1, 2, 1], [2, -1, -1]], "nearest_image_Å": 12.4, "means_over_directions_in_r²SCAN": {"optical_permittivity": 4.55, "static_permittivity": 17.6, "mean_longitudinal_optical_phonon_meV": 83}, "masses_of_one_band_and_valley_in_HSE06": {"electron": {"density_of_states": 1.6, "harmonic_mean": 1.3}, "hole": {"density_of_states": 3.1, "harmonic_mean": 2.7}}}, "notes_on_the_results": {"notes_with_values_in_HSE06_unless_they_name_another_method": ["At the other charge's structure Ru_Hf(-2) has a lower electronic state than the one whose values are given: by 0.92 eV in HSE06 (net spin 2 μB), 1.15 eV in DD-r²SCAN (net spin 2 μB), 0.93 eV in HISS (net spin 2 μB) and 1.07 eV in r²SCAN (net spin 2 μB).", "Ru_Hf(-3) is never the lowest charge (a negative U), by at least 0.25 eV: -2 and -4 are equal at 5.06 eV from the valence band's edge.", "In HSE06, DD-r²SCAN, HISS and r²SCAN the carrier changes its orbital on the defect between the minima. The curves keep to one orbital, so barriers beyond that change are less sure.", "In HSE06, DD-r²SCAN, HISS and r²SCAN an atom moves by over 0.6 Å, so one straight vibration describes the change only roughly."]}, "run_times": ["HSE06 relaxation and search for lower electronic states in our DFT code, 2 runs (144 atoms): 45 to 51 s each on one H200.", "HSE06 relaxation and search for lower electronic states in our DFT code (144 atoms): 68 s on one H100.", "HSE06 in our DFT code: both charges' relaxations, the points of both curves, and the searches for lower electronic states (144 atoms): 464 s on one H200.", "HSE06 relaxation of the perfect supercell, and band edges in the primitive cell, in our DFT code (144 atoms): 19 s on one H200.", "DD-r²SCAN in our DFT code: both charges' relaxations, the points of both curves, and the searches for lower electronic states (144 atoms): 613 s on one H200.", "DD-r²SCAN relaxation of the perfect supercell, and band edges in the primitive cell, in our DFT code (144 atoms): 17 s on one H200.", "HISS in our DFT code: both charges' relaxations, the points of both curves, and the searches for lower electronic states (144 atoms): 687 s on one H200.", "HISS relaxation of the perfect supercell, and band edges in the primitive cell, in our DFT code (144 atoms): 49 s on one H200.", "r²SCAN in our DFT code: both charges' relaxations, the points of both curves, and the searches for lower electronic states (144 atoms): 1,997 s on 32 vCPUs (AMD EPYC).", "r²SCAN relaxation of the perfect supercell, and band edges in the primitive cell, in our DFT code (144 atoms): 20 s on 32 vCPUs (AMD EPYC)."]}